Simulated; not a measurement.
{"formula": "Bi4TaO8Cl", "space_group": "P4/mmm", "property": "elastic stiffness", "method": {"name": "r²SCAN, from the stresses under small strains with the atoms relaxed, at 0 K", "program": "dft", "known_error": "In our tests of r²SCAN on semiconductors and insulators without moments, the bulk modulus was typically 6% from the measured one (167 crystals), and the shear modulus 4%, mostly too high (57)."}, "notes": ["The values leave out spin–orbit coupling.", "The remaining notes are on the crystal's structure and ground state.", "A real form can lie above another if it is made at high pressure or temperature. DFT can also misrank two forms, as r²SCAN puts rutile above anatase, and hcp Co above bcc.", "The gap in r²SCAN is typically 20 to 30% too narrow, by our tests.", "With spin–orbit coupling a gap in r²SCAN is usually too narrow, so it needn't be nearer the real one than the gap without."], "caution": "Some of these results are doubtful; see the notes after them.", "values": {"bulk_modulus_GPa": null, "shear_modulus_GPa": null, "young_modulus_GPa": null, "poisson_ratio": null, "elastically_stable": null, "elastic_constants_GPa": null, "density_g_per_cm3": 9.26}, "structure": {"cell": {"a": 3.876, "c": 14.092}, "sites": [["Bi", "2g", 0, 0, 0.3587], ["Bi", "2h", 0.5, 0.5, 0.1819], ["Ta", "1a", 0, 0, 0], ["O", "2f", 0, 0.5, 0], ["O", "2g", 0, 0, 0.1417], ["O", "4i", 0, 0.5, 0.2827], ["Cl", "1d", 0.5, 0.5, 0.5]], "relaxed_in": "r²SCAN", "starting_structure": "a calculated one from the Materials Project"}, "ground_state": {"method": "r²SCAN", "program": "dft", "energy_above_hull_meV_per_atom": 68, "magnetic_order": "none"}, "notes_on_the_results": {"notes": ["A strain of about 1% moves atoms by up to 0.51 Å, and that cell ends about 28 meV per atom below the relaxed crystal. So the crystal is unstable, or only a small barrier keeps it from a lower structure, and there are no reliable elastic constants. Atoms of the site Bi2, counting that element's sites in the structure's order, move furthest, one of them roughly along a, under the strain ε₂ = +1%, ε₅ = −1.5% (x along a and y in the plane of a and b).", "A linear fit to the stresses all the same gives, in GPa, C₁₁ = 276, C₁₂ = 60.1, C₁₃ = 61.0, C₃₃ = 93.1, C₄₄ = −44.1, C₆₆ = 65.9 (atoms relaxed under strains of about 1%, x along a and y in the plane of a and b). By those the crystal would be mechanically unstable, but such a fit can't show that it is. These numbers may be far off, and don't count as results.", "That fit includes the lower structure's stress, so its numbers aren't this crystal's.", "The remaining notes are on the crystal's structure and ground state.", "The crystal lies 68 meV per atom above another structure of this formula, one from the Materials Project in space group Pbcn."]}, "run_times": {"this_property": ["r²SCAN relaxation in a fixed cell for the elastic constants, 4 runs (14 atoms, 98 k-points): from 11 s (5 steps) to 34 s (9 steps) on 16 vCPUs, summing to 79 s."]}}